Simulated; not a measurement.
{"material": "amorphous Zn₀.₉Sr₀.₁O₁ on GaN", "family": "amorphous insulators on GaN and silicon carbide", "design": {"channel": "GaN", "host": "Zn", "guest": "Sr", "share": 0.1, "nitrogen": 0}, "what": "one cell of amorphous Zn₀.₉Sr₀.₁O₁", "formula": "Sr7Zn61O68", "method": "Quenched from the melt with the learned potential PET-MAD, which also gave the vibrations, and relaxed with its cell in r²SCAN (our DFT code). The gap with vibrations is from one snapshot, so its difference from the gap at rest is noisy. A gap is at Γ. It passes over one filled level for every 20 anions, and up to as many empty ones that are spread over fewer than ten atoms. The optical permittivity is from r²SCAN in VASP.", "check_against_measurements": {"summary": "Barriers for holes were compared with 18 photoemission values from three groups, mostly of simple oxides on GaN. A change of insulator within one group's values was 0.63 eV off, against 1.03 eV for predicting no change, but among the metal oxides alone it was hardly better than predicting no change. Barriers for electrons failed the same check (1.6 eV off, no better than no change), and oxynitrides, the interface's own dipole and the other properties are unchecked.", "properties": {"barrier for holes": {"bar": "missed, with an error in a change of 0.63 eV, where 0.5 was allowed and predicting no change gives 1.03", "least_change_taken_as_resolved": "0.65 eV"}}, "failed": {"barrier for electrons": "an error in a change of 1.63 eV, against a bar of 0.50 and 1.60 for predicting no change"}}, "known_limit": "Against 12 measured cases on GaN and SiC, ten of this method's conduction edges were within about 0.8 eV, as often high as low. MgO's was about 3 eV too low, and that of an oxide of Al and Ti 1.5 eV too high. So a change in the barrier for electrons between insulators was no better than predicting none.", "caveats": ["By our own rule, a cell is partly crystallised if its cations' strongest Bragg peak is over half a perfect crystal's. Glassy ones have 0.15 to 0.4 of it, and some lie between.", "The hybrid's gaps of these glasses can miss those of real films by about 2 eV either way. Silica's is 9.9 eV against a measured 8.9 (Afanas'ev and Stesmans, 2000), and MgO's barriers on GaN are 2.3 eV for holes and 0.1 for electrons, against a measured 1.2 and 2.8 (Supardan and colleagues, 2019)."], "quench_ps": 15.0, "partly_crystallised": false, "density_g_cm3": 5.124, "optical_permittivity_zz": 4.063, "gap_ev": {"r2scan": 1.507, "hse06": 2.698, "dielectric_dependent_pbe0": 3.383, "dielectric_dependent_pbe0_with_vibrations": 3.193}, "cations": {"Sr": {"anions_around": 6.0, "median_bond_angstrom": 2.523}, "Zn": {"anions_around": 3.836, "median_bond_angstrom": 1.969}}, "largest_force_left_ev_angstrom": 0.028, "structure_from_learned_potential": {"lattice_angstrom": [[12.292, 0.0, 0.0], [0.0, 12.292, 0.0], [0.0, 0.0, 12.292]], "sites_fractional": [["Zn", 0.0186, 0.6097, 0.3043], ["Zn", 0.3555, 0.819, 0.6084], ["Sr", 0.9064, 0.242, 0.1624], ["O", 0.5216, 0.4687, 0.9589], ["Zn", 0.4315, 0.7938, 0.3648], ["Sr", 0.0845, 0.8641, 0.7118], ["Zn", 0.4911, 0.1876, 0.4788], ["O", 0.3281, 0.1525, 0.1567], ["O", 0.1266, 0.4414, 0.9332], ["O", 0.1764, 0.3321, 0.4006], ["Zn", 0.7853, 0.8097, 0.712], ["O", 0.6638, 0.7849, 0.1894], ["O", 0.2955, 0.72, 0.3748], ["Zn", 0.3501, 0.9517, 0.869], ["Zn", 0.8239, 0.7879, 0.944], ["Zn", 0.6081, 0.6726, 0.0717], ["O", 0.7495, 0.4446, 0.8156], ["Zn", 0.3119, 0.2142, 0.8522], ["Zn", 0.2787, 0.4575, 0.457], ["O", 0.8604, 0.7044, 0.8049], ["Zn", 0.7895, 0.5545, 0.5388], ["Sr", 0.5341, 0.4881, 0.3898], ["O", 0.3702, 0.9547, 0.5418], ["Zn", 0.0961, 0.4016, 0.2868], ["O", 0.6411, 0.2134, 0.4482], ["Zn", 0.0124, 0.7299, 0.101], ["Zn", 0.9543, 0.6491, 0.6834], ["Sr", 0.0173, 0.3725, 0.5275], ["O", 0.71, 0.0961, 0.6746], ["Zn", 0.6438, 0.2165, 0.2897], ["O", 0.3748, 0.1483, 0.3861], ["O", 0.8839, 0.6366, 0.2107], ["O", 0.8617, 0.1019, 0.0215], ["O", 0.8632, 0.865, 0.3523], ["Zn", 0.1938, 0.6654, 0.4998], ["O", 0.7651, 0.6399, 0.4097], ["O", 0.7891, 0.4014, 0.0763], ["O", 0.9851, 0.5989, 0.018], ["Zn", 0.9935, 0.8316, 0.4554], ["Zn", 0.238, 0.0955, 0.0376], ["O", 0.5889, 0.5604, 0.1911], ["Zn", 0.7459, 0.5987, 0.8423], ["O", 0.2252, 0.7498, 0.6281], ["Zn", 0.5606, 0.9064, 0.1653], ["O", 0.1476, 0.779, 0.1495], ["O", 0.9049, 0.5126, 0.6289], ["Zn", 0.5866, 0.7042, 0.583], ["Zn", 0.3637, 0.0392, 0.2642], ["O", 0.6951, 0.8232, 0.585], ["O", 0.6297, 0.624, 0.726], ["Zn", 0.9579, 0.9929, 0.0779], ["Zn", 0.4243, 0.3186, 0.6563], ["O", 0.0801, 0.7171, 0.3962], ["O", 0.335, 0.9686, 0.0231], ["O", 0.7488, 0.8937, 0.8476], ["Zn", 0.7952, 0.7874, 0.474], ["Zn", 0.4452, 0.51, 0.0947], ["Zn", 0.7282, 0.3502, 0.4727], ["O", 0.0887, 0.9332, 0.5215], ["Sr", 0.336, 0.3104, 0.2714], ["Zn", 0.6184, 0.2044, 0.7256], ["Zn", 0.6405, 0.6867, 0.309], ["O", 0.3475, 0.382, 0.0852], ["Zn", 0.8576, 0.3771, 0.7179], ["O", 0.8332, 0.3023, 0.5794], ["O", 0.1019, 0.3064, 0.7066], ["O", 0.1412, 0.5469, 0.2216], ["Sr", 0.5656, 0.9634, 0.6419], ["O", 0.2603, 0.8108, 0.8839], ["O", 0.0875, 0.659, 0.7689], ["Zn", 0.2671, 0.2278, 0.4773], ["Zn", 0.2071, 0.3362, 0.0412], ["O", 0.1143, 0.9983, 0.07], ["Zn", 0.3626, 0.7207, 0.9769], ["Sr", 0.8406, 0.0926, 0.8262], ["O", 0.5465, 0.2973, 0.1959], ["Zn", 0.2147, 0.8713, 0.0435], ["Zn", 0.1129, 0.0172, 0.2312], ["O", 0.899, 0.8412, 0.0752], ["O", 0.7444, 0.6522, 0.9925], ["O", 0.3898, 0.3439, 0.5073], ["Zn", 0.839, 0.5543, 0.0722], ["O", 0.8861, 0.0937, 0.466], ["O", 0.9717, 0.0656, 0.2294], ["O", 0.5373, 0.6935, 0.4287], ["O", 0.1877, 0.5143, 0.5683], ["Zn", 0.3412, 0.0739, 0.6448], ["Zn", 0.634, 0.4681, 0.7012], ["Zn", 0.2882, 0.6109, 0.2415], ["O", 0.9202, 0.7821, 0.5957], ["O", 0.3245, 0.3617, 0.7762], ["O", 0.5266, 0.7493, 0.9536], ["O", 0.354, 0.497, 0.3293], ["Zn", 0.0814, 0.4923, 0.0864], ["Zn", 0.5049, 0.6834, 0.8045], ["O", 0.7465, 0.1135, 0.2393], ["O", 0.0073, 0.0517, 0.718], ["Zn", 0.5649, 0.3316, 0.9052], ["Zn", 0.7837, 0.3352, 0.9312], ["Zn", 0.4406, 0.2442, 0.085], ["Zn", 0.7323, 0.0643, 0.0917], ["O", 0.4822, 0.7787, 0.6785], ["O", 0.4609, 0.9159, 0.2768], ["Zn", 0.8237, 0.5186, 0.313], ["Zn", 0.0595, 0.5721, 0.8844], ["Zn", 0.5492, 0.0938, 0.929], ["Zn", 0.185, 0.8044, 0.2992], ["O", 0.9089, 0.2893, 0.8445], ["O", 0.5034, 0.9795, 0.8298], ["Zn", 0.7718, 0.1547, 0.5466], ["O", 0.1809, 0.2167, 0.9439], ["Zn", 0.603, 0.8811, 0.9094], ["O", 0.9659, 0.464, 0.3579], ["Zn", 0.2276, 0.9895, 0.4727], ["Zn", 0.2069, 0.4219, 0.6921], ["O", 0.203, 0.1249, 0.5682], ["Zn", 0.656, 0.4144, 0.1649], ["Zn", 0.8558, 0.0275, 0.3288], ["Zn", 0.1316, 0.1479, 0.7136], ["O", 0.7242, 0.3963, 0.3183], ["O", 0.6083, 0.9891, 0.0428], ["Zn", 0.3901, 0.4648, 0.8745], ["O", 0.6702, 0.211, 0.896], ["O", 0.0795, 0.339, 0.1437], ["Zn", 0.0625, 0.3079, 0.8656], ["O", 0.3634, 0.6135, 0.8408], ["Zn", 0.9895, 0.0472, 0.5637], ["O", 0.37, 0.6455, 0.1113], ["Zn", 0.2443, 0.6863, 0.7734], ["O", 0.553, 0.3437, 0.7409], ["O", 0.4487, 0.2139, 0.9329], ["O", 0.2242, 0.9619, 0.3157], ["O", 0.4741, 0.159, 0.6361], ["O", 0.2696, 0.0738, 0.7837], ["O", 0.6547, 0.4733, 0.5454], ["Zn", 0.824, 0.791, 0.2138]]}, "structure_after_r2scan": {"lattice_angstrom": [[12.555, -0.176, -0.39], [-0.176, 12.228, 0.198], [-0.39, 0.198, 12.027]], "sites_fractional": [["Zn", 0.0203, 0.6121, 0.3059], ["Zn", 0.3559, 0.8195, 0.6049], ["Sr", 0.913, 0.2407, 0.1492], ["O", 0.536, 0.4569, 0.986], ["Zn", 0.4357, 0.7836, 0.3613], ["Sr", 0.0898, 0.866, 0.711], ["Zn", 0.4944, 0.1969, 0.4844], ["O", 0.333, 0.148, 0.1559], ["O", 0.1155, 0.4462, 0.9284], ["O", 0.1757, 0.3371, 0.4084], ["Zn", 0.7821, 0.8159, 0.7069], ["O", 0.666, 0.7848, 0.1903], ["O", 0.2981, 0.715, 0.3765], ["Zn", 0.3355, 0.9344, 0.8523], ["Zn", 0.82, 0.7938, 0.9421], ["Zn", 0.6136, 0.6745, 0.0674], ["O", 0.7654, 0.4531, 0.8111], ["Zn", 0.3102, 0.2106, 0.856], ["Zn", 0.2874, 0.4626, 0.4527], ["O", 0.8628, 0.713, 0.8029], ["Zn", 0.7846, 0.5562, 0.5375], ["Sr", 0.5344, 0.4643, 0.3827], ["O", 0.3685, 0.9627, 0.5479], ["Zn", 0.0881, 0.4043, 0.2914], ["O", 0.6388, 0.2155, 0.4463], ["Zn", 0.0165, 0.7306, 0.1005], ["Zn", 0.9462, 0.6587, 0.6768], ["Sr", 0.0208, 0.3813, 0.5325], ["O", 0.7051, 0.0995, 0.6851], ["Zn", 0.6566, 0.2259, 0.2849], ["O", 0.3745, 0.1647, 0.3862], ["O", 0.8861, 0.6389, 0.2095], ["O", 0.8634, 0.0967, 0.0164], ["O", 0.8615, 0.8699, 0.3442], ["Zn", 0.1971, 0.6677, 0.5021], ["O", 0.77, 0.6443, 0.4055], ["O", 0.7927, 0.4034, 0.0775], ["O", 0.9839, 0.5976, 0.0181], ["Zn", 0.9921, 0.8351, 0.4456], ["Zn", 0.2325, 0.0944, 0.0385], ["O", 0.5931, 0.5614, 0.1916], ["Zn", 0.7468, 0.6054, 0.8377], ["O", 0.2251, 0.7557, 0.6308], ["Zn", 0.5714, 0.9087, 0.1809], ["O", 0.1574, 0.7713, 0.1476], ["O", 0.9084, 0.5166, 0.6241], ["Zn", 0.5845, 0.7, 0.5785], ["Zn", 0.3715, 0.0423, 0.2806], ["O", 0.6906, 0.825, 0.575], ["O", 0.6225, 0.6169, 0.7252], ["Zn", 0.9578, 0.9924, 0.0799], ["Zn", 0.4342, 0.3198, 0.6713], ["O", 0.0823, 0.7247, 0.3954], ["O", 0.3338, 0.9744, 0.0117], ["O", 0.7373, 0.8931, 0.8413], ["Zn", 0.7906, 0.7982, 0.4679], ["Zn", 0.4503, 0.512, 0.1133], ["Zn", 0.7369, 0.3491, 0.4734], ["O", 0.0835, 0.9435, 0.5146], ["Sr", 0.2966, 0.3082, 0.2552], ["Zn", 0.6164, 0.1928, 0.7535], ["Zn", 0.6391, 0.677, 0.3081], ["O", 0.3457, 0.3885, 0.0632], ["Zn", 0.8592, 0.3813, 0.7141], ["O", 0.8437, 0.2957, 0.5802], ["O", 0.1134, 0.3058, 0.7039], ["O", 0.1365, 0.5499, 0.2255], ["Sr", 0.5647, 0.9609, 0.6436], ["O", 0.2531, 0.8009, 0.8873], ["O", 0.0847, 0.6591, 0.7609], ["Zn", 0.2781, 0.2386, 0.4848], ["Zn", 0.2025, 0.3423, 0.0246], ["O", 0.1149, 0.9925, 0.0725], ["Zn", 0.3675, 0.714, 0.9739], ["Sr", 0.8545, 0.092, 0.8201], ["O", 0.5457, 0.3089, 0.2005], ["Zn", 0.2169, 0.8697, 0.0412], ["Zn", 0.1136, 0.0185, 0.2365], ["O", 0.9054, 0.8383, 0.0744], ["O", 0.7437, 0.6556, 0.9902], ["O", 0.3965, 0.3534, 0.5187], ["Zn", 0.8412, 0.5558, 0.0699], ["O", 0.8593, 0.0802, 0.4659], ["O", 0.9769, 0.0669, 0.2335], ["O", 0.5375, 0.678, 0.4223], ["O", 0.2025, 0.5164, 0.5655], ["Zn", 0.3486, 0.0769, 0.6553], ["Zn", 0.6369, 0.4607, 0.7033], ["Zn", 0.2836, 0.6123, 0.2385], ["O", 0.9179, 0.7938, 0.5893], ["O", 0.3351, 0.3587, 0.7853], ["O", 0.5248, 0.7463, 0.9483], ["O", 0.3548, 0.4875, 0.3164], ["Zn", 0.0838, 0.4907, 0.0848], ["Zn", 0.5019, 0.674, 0.8006], ["O", 0.7478, 0.1297, 0.2181], ["O", 0.009, 0.0506, 0.7133], ["Zn", 0.5665, 0.3186, 0.9273], ["Zn", 0.7888, 0.3396, 0.9279], ["Zn", 0.4408, 0.2498, 0.0948], ["Zn", 0.7161, 0.0996, 0.0538], ["O", 0.4838, 0.7712, 0.669], ["O", 0.4684, 0.9183, 0.2857], ["Zn", 0.8231, 0.5206, 0.31], ["Zn", 0.0424, 0.5787, 0.8801], ["Zn", 0.4719, 0.0494, 0.974], ["Zn", 0.1903, 0.8079, 0.3013], ["O", 0.9104, 0.2898, 0.8458], ["O", 0.4848, 0.9716, 0.8275], ["Zn", 0.7629, 0.1515, 0.5509], ["O", 0.1785, 0.2146, 0.9373], ["Zn", 0.5986, 0.8865, 0.9081], ["O", 0.9654, 0.4644, 0.354], ["Zn", 0.2238, 0.996, 0.4786], ["Zn", 0.2226, 0.4201, 0.6922], ["O", 0.2127, 0.1295, 0.5687], ["Zn", 0.6542, 0.4188, 0.146], ["Zn", 0.8478, 0.0343, 0.3147], ["Zn", 0.1342, 0.1453, 0.7044], ["O", 0.7255, 0.3977, 0.3175], ["O", 0.6015, 0.9869, 0.0463], ["Zn", 0.3912, 0.4553, 0.9061], ["O", 0.682, 0.2143, 0.926], ["O", 0.0969, 0.3346, 0.1478], ["Zn", 0.0609, 0.3073, 0.8539], ["O", 0.3627, 0.6023, 0.8436], ["Zn", 0.9761, 0.0411, 0.5563], ["O", 0.3721, 0.6445, 0.1158], ["Zn", 0.2398, 0.6717, 0.7724], ["O", 0.5629, 0.3379, 0.7622], ["O", 0.4476, 0.2027, 0.9436], ["O", 0.2302, 0.9641, 0.3195], ["O", 0.4797, 0.1616, 0.6442], ["O", 0.2652, 0.07, 0.7851], ["O", 0.6602, 0.4634, 0.5467], ["Zn", 0.824, 0.7885, 0.2087]]}, "run_times": ["r²SCAN and HSE06 on the channel's crystal in our DFT code (4 atoms): 11 s on 16 vCPUs (Intel Xeon).", "melt, quench and vibrations of the glass with PET-MAD, 6 runs (136 atoms): 1,407 to 2,092 s each on 4 vCPUs (AMD EPYC, Intel Xeon).", "r²SCAN relaxation of the glass in our DFT code, 6 runs (136 atoms): 354 to 804 s each on 16 vCPUs (Intel Xeon).", "levels of the glass in our DFT code, once with HSE06 and twice with dielectric-dependent PBE0, 6 runs (136 atoms): 603 to 1,411 s each on 16 vCPUs (Intel Xeon).", "melt and quench of the insulator on the channel with PET-MAD, 10 runs (319 atoms): 986 to 1,556 s each on 16 vCPUs (AMD EPYC, Intel Xeon).", "r²SCAN relaxation of the stack in our DFT code, 10 runs (409 atoms): 447 to 1,388 s each on 16 vCPUs (Intel Xeon)."]}